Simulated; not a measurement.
{"formula": "Rb3CaHg2F9", "space_group": "P-3m1", "property": "Bader charges", "method": {"name": "r²SCAN, with Bader's analysis of the density", "program": "our DFT code", "known_error": "In our tests on over 100 crystals, our DFT code's and VASP's mean charges of an element differed by 0.01 e in the median, and by about 0.3 e at most, in perchlorates, where our DFT code's match a calculation with all the electrons."}, "notes": ["A Bader charge is not an oxidation state: in a salt it's usually smaller, and in an alloy it also counts how the atoms share the space.", "Our own script averages the atoms' charges, and gives any maximum of the density on a bond between two like atoms of a non-metal or metalloid to those atoms.", "The values leave out spin–orbit coupling.", "The remaining notes are on the crystal's structure and ground state.", "The gap of a halide in r²SCAN is typically 25 to 35% too narrow, by our tests.", "With spin–orbit coupling a gap in r²SCAN is usually too narrow, so it needn't be nearer the real one than the gap without."], "structure": {"cell": {"a": 6.377, "c": 7.811}, "sites": [["Rb", "1a", 0, 0, 0], ["Rb", "2d", "1/3", "2/3", 0.3217], ["Ca", "1b", 0, 0, 0.5], ["Hg", "2d", "1/3", "2/3", 0.8271], ["F", "3e", 0.5, 0, 0], ["F", "6i", 0.163, 0.837, 0.6644]], "relaxed_in": "r²SCAN", "starting_structure": "a calculated one from the Alexandria database"}, "values": {"mean_charges_e": {"Rb": 0.92, "Ca": 1.66, "Hg": 1.31, "F": -0.78}, "mean_basin_volumes_Å3": {"Rb": 27.0, "Ca": 11.2, "Hg": 17.5, "F": 16.4}}, "ground_state": {"method": "r²SCAN", "program": "our DFT code", "energy_above_hull_meV_per_atom": 8, "magnetic_order": "none"}, "run_times": {"this_property": ["Our DFT code, r²SCAN single point with Bader charges (15 atoms, 144 k-points): 15 s on 4 vCPUs (Intel Xeon)."]}}